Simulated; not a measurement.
{"formula": "La4Ir2Au5", "space_group": "P2/m", "property": "orbital make-up of the electronic states", "method": {"name": "r²SCAN, with Löwdin's projections of the states", "program": "our DFT code", "known_error": "In our tests on 61 crystals, our DFT code and VASP agreed within 0.05 eV on a centre and 1 point on a share nine times in ten, but another choice of orbitals often changes a share by 10 to 60% of itself, and typically moves a centre by 0.1 eV, or by 0.3 for an early metal's d and 0.7 for a metal's p."}, "notes": ["Our DFT code projects the states on free atoms' orbitals, made orthogonal by Löwdin's method, and our own script averages over energy, so counts and shares are approximate.", "A shell's centre is the mean energy of the middle 80% of its filled states, over all its element's atoms, and its marks are the means around their 10% and 90% points. Its count includes its share of the bonds, so a formally empty shell has one too.", "Energies are from the Fermi level, and states are counted down to −12 eV, or −17 for La 5d. A shell may have gaps between its marks, so its centre is a mean and needn't be a level. Weight in a distant band can pull a mark far out, and the centre too.", "Densities of states are of both spins, and are converged to about 5%, except beside narrow peaks and in dips. Those at the Fermi level are averaged over about 0.1 eV, so beside a steep edge they take in its tail.", "The rest of the states lies in shells that aren't named, such as most elements' outer s, or in no orbital, as between the atoms. Most metals' empty p shells aren't projected on, so their neighbours' counts and shares take in part of that weight.", "The d shell of La is wide enough to take in part of the neighbours' states, so its weight in the filled states and at the Fermi level can be too high.", "The f shell of La is empty in the free atom, so its count is mixed in from other states, and its weight in the filled states and at the Fermi level depends much on the projection.", "These states are calculated without spin–orbit coupling, which would split Au 5d and Ir 5d."], "values": {"filled_shells": {"La 5d": {"electrons_per_atom": 2.1, "centre_eV": -2.96, "lower_mark_eV": -5.5, "upper_mark_eV": -0.4}, "La 4f": {"electrons_per_atom": 0.2, "centre_eV": -2.4, "lower_mark_eV": -5.0, "upper_mark_eV": -0.4}, "Ir 5d": {"electrons_per_atom": 8.1, "centre_eV": -2.49, "lower_mark_eV": -4.6, "upper_mark_eV": -1.1}, "Au 5d": {"electrons_per_atom": 9.6, "centre_eV": -4.75, "lower_mark_eV": -5.6, "upper_mark_eV": -3.4}}, "states_at_the_fermi_level_per_eV_per_atom": 0.47, "mean_states_per_eV_per_atom_in_ranges_from_the_fermi_level": {"−1.5 to 0 eV": 0.53, "−0.3 to 0 eV": 0.51, "0 to 0.3 eV": 0.55, "0 to 1.5 eV": 0.74}, "shares_at_the_fermi_level_percent": {"La 5d": 49, "Ir 5d": 17, "Au 5d": 5, "La 4f": 5, "the rest": 24}, "states_at_the_fermi_level_per_eV_per_atom_of_its_element": {"La 5d": 0.64, "La 4f": 0.063, "Ir 5d": 0.44, "Au 5d": 0.053}}, "structure": {"cell": {"a": 7.397, "b": 4.008, "c": 9.101, "beta": 92.7}, "sites": [["La", "2m", 0.2596, 0, 0.6087], ["La", "2m", 0.2889, 0, 0.154], ["Ir", "2n", 0.4591, 0.5, 0.3583], ["Au", "1b", 0, 0.5, 0], ["Au", "2n", 0.0746, 0.5, 0.3553], ["Au", "2n", 0.343, 0.5, 0.8869]], "relaxed_in": "r²SCAN", "starting_structure": "a calculated one from the Alexandria database"}, "ground_state": {"method": "r²SCAN", "program": "our DFT code", "energy_above_hull_meV_per_atom": 57, "magnetic_order": "none"}, "notes_on_the_results": {"notes": ["Within 1.5 eV of the Fermi level the density of states, per eV and atom and averaged over about 0.1 eV, is highest (1.04) at the upper end of that range. Within 1.5 eV of the Fermi level it is lowest (0.27) at −0.55 eV."]}, "run_times": {"this_property": ["Our DFT code, r²SCAN single point with density of states (11 atoms, 180 k-points, 1,152-point k-mesh for the density of states): 58 s on 16 vCPUs (AMD EPYC)."]}}